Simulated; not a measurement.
{"formula": "Ba2SrAl2As4", "space_group": "C2/m", "property": "spin–orbit splittings at the band edges", "method": {"name": "r²SCAN with spin–orbit coupling", "program": "dft", "known_error": "In our tests on 11 semiconductors with no atom heavier than tellurium, r²SCAN's split-off energies were typically 5% under the measured ones (in Carrier and Wei, arXiv:cond-mat/0403409), while its gaps are usually too narrow, and its spin splittings have had only one test against measurement (Sakano et al., arXiv:1205.3005)."}, "notes": ["The bands, and so the gap, were made self-consistent with spin–orbit coupling, with no atom moved.", "The crystal has an inversion, which with time reversal keeps every level twofold, so no band's spins are split.", "Coordinates of k are in the reciprocal axes of the conventional cell."], "caution": "The crystal's structure or ground state is in some doubt; see the notes after the results.", "structure": {"cell": {"a": 16.29, "b": 4.175, "c": 7.9, "beta": 110.69}, "sites": [["Ba", "4i", 0.124, 0, 0.5448], ["Sr", "2a", 0, 0, 0], ["Al", "4i", 0.3281, 0, 0.0263], ["As", "4i", 0.2123, 0, 0.1781], ["As", "4i", 0.4707, 0, 0.2592]], "relaxed_in": "r²SCAN+rVV10", "starting_structure": "a calculated one from the Alexandria database"}, "values": {"r²SCAN_gap_without_the_coupling_eV": 0.53, "r²SCAN_gap_with_the_coupling_eV": 0.52, "valence_top_at": "near k = (1, 0.12, 0)", "conduction_bottom_at": "zone-boundary point k = (1, 0, 0)", "valence_spin_splitting_meV": 0, "valence_spin_splitting_coefficient_α_eV_Å": 0, "conduction_spin_splitting_meV": 0, "conduction_spin_splitting_coefficient_α_eV_Å": 0}, "ground_state": {"method": "r²SCAN+rVV10", "program": "dft", "energy_above_hull_meV_per_atom": 25, "magnetic_order": "none"}, "notes_on_the_results": {"notes": ["Without the coupling, neither edge is a threefold level that lies clear of the other bands, so no split-off energy is given.", "The remaining notes are on the crystal's structure and ground state.", "At its size, the gap in r²SCAN+rVV10 is typically 20 to 40% too narrow, by our tests, and can be under half the real one."]}, "run_times": {"this_property": ["r²SCAN single point, 2 runs (9 atoms): 10 s (36 k-points) and 16 s (160 k-points) on 4 vCPUs (AMD EPYC).", "r²SCAN single point with band energies (9 atoms, 96 k-points, bands at 178 k-points): 13 s on 16 vCPUs (AMD EPYC).", "r²SCAN single point with band energies, 2 runs (9 atoms, 96 k-points): 18 s (bands at 32 k-points) and 19 s (bands at 37 k-points) on 4 vCPUs (AMD EPYC).", "r²SCAN+SOC single point with band energies (9 atoms, 64 k-points, with a search for the band edges over many further k-points): 18 s on 16 vCPUs (AMD EPYC).", "Together these used 12 vCPU-minutes."]}}